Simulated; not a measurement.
{"formula": "Sr2Au4ZnGa3", "space_group": "P-4m2", "property": "optical response and colour of a metal", "method": {"name": "r²SCAN", "program": "dft", "known_error": "In our tests on 21 metals, its reflectance near 633 nm missed the measured one by 4 percentage points in the median, but by 19 to 28 in copper, TiN and AuAl₂, and in an earlier test by 38 in VN."}, "notes": ["The spectrum is that of independent particles, without local fields or spin–orbit coupling. The free electrons' damping isn't calculated, but taken as 0.1 eV. The transitions between bands are smeared by 0.1 eV, and their lifetimes, which would smooth peaks and dips, are left out.", "A reflectance is a flat surface's at normal incidence, and the colour is that of its mirror reflection in daylight. They and ε are means over polarisations. The film is free-standing and has that mean ε, and the sunlight is AM1.5G. The sphere is far smaller than the wavelength, and a value for a range is a mean over photon energy.", "r²SCAN puts the filled d bands of Au too high, so any transitions from them begin too low, in a true metal by some tenths of an eV.", "The lowest plasmon is taken as the first energy at which ε₁ rises through zero with an ε₂ under 2, or under 5 if that zero is sharp. The strongest peak of energy loss can lie far higher. Over 8 eV ε₁ often grazes zero, so the plasmon can be many eV wide, and another zero could have counted. Its energy hasn't been tested against measurement."], "structure": {"cell": {"a": 4.538, "c": 10.364}, "sites": [["Sr", "2g", 0, 0.5, 0.2507], ["Au", "1a", 0, 0, 0], ["Au", "1b", 0.5, 0.5, 0], ["Au", "2g", 0, 0.5, 0.6263], ["Zn", "1c", 0.5, 0.5, 0.5], ["Ga", "1d", 0, 0, 0.5], ["Ga", "2g", 0, 0.5, 0.874]], "relaxed_in": "r²SCAN", "starting_structure": "a calculated one from the Alexandria database"}, "values": {"unscreened_plasma_energy_of_free_electrons_eV": 5.04, "least_unscreened_plasma_energy_over_polarisations_eV": 4.41, "polarisation_of_plasmon_and_onset": "across c", "lowest_plasmon_eV": 11.5, "interband_onset_eV": null, "reflectance_percent": {"450 nm": 69, "550 nm": 70, "633 nm": 67, "650 nm": 66}, "permittivity_at_633_nm": {"ε1": -11, "ε2": 21}, "interband_ε2": {"0.5 eV": 72, "0.75 eV": 31, "1 eV": 28, "1.25 eV": 30, "1.5 eV": 26, "2 eV": 20, "3 eV": 5.8, "5 eV": 6.1}, "plasmonic_quality_−ε1/ε2_at_633_nm": 0.53, "colour_CIELAB": {"L*": 87, "a*": -1, "b*": 1, "C*": 1}, "sunlight_absorbed_by_an_opaque_piece_percent": 31, "daylight_through_a_10_nm_film_percent": 24, "width_of_hyperbolic_range_eV": 0.0, "absorption_of_a_small_sphere_in_water_um2_per_um3": {"400 to 700 nm": 21, "700 to 1350 nm": 4.8}, "mean_interband_ε2_from_800_to_2500_nm": 33}, "ground_state": {"method": "r²SCAN", "program": "dft", "energy_above_hull_meV_per_atom": 0, "magnetic_order": "none"}, "notes_on_the_results": {"notes": ["The free electrons' plasma energy is 5.04 eV (5.3 across c and 4.4 along c). The plasmon is given for light polarised across c, where the crystal conducts best. That polarisation's ε₁ first rises through zero at 4.39 eV, but with an ε₂ of 4.1 that is too damped to count as a plasmon. With such a loss a zero counts only if its width is under a fifth of its energy, and this one's width is 3.65 eV. The lowest zero that is sharp, or has little loss, is the plasmon at 11.50 eV.", "Up to 8 eV, the mean ε₂ of the transitions between bands has a local peak of 6.1 at 5.0 eV. For light polarised across c, the ε₂ of the transitions between bands is already over 1 at 0.3 eV, the lowest energy that is looked at, so no onset is given. A clear window, in which it stays under 1 just above the plasmon, is looked for only where the plasmon lies under 5 eV.", "At 633 nm, depending on the polarisation, it reflects 65% across c and 71% along c, a contrast of 6 points.", "Between 0.5 and 5 eV, a small sphere of it in water absorbs with its most prominent peak at 3.63 eV, where its cross-section for each volume is 94 μm² per μm³ and ε is −3.7 + 4.0i for the polarisation that absorbs most. The sphere's plasmon needs ε₁ near −3.5 and a small ε₂.", "From 3.85 eV to 4.39 eV, ε₁ is negative for one polarisation and positive for another, and that is the widest of several such stretches. But to count as hyperbolic it has to be larger in size than ε₂ in both, and no such range is 0.05 eV wide. Within that stretch it comes nearest at 4.05 eV, where ε is −1.3 + 3.4i across c and 1.3 + 3.3i along c."]}, "run_times": {"this_property": ["r²SCAN single point with independent-particle optics (10 atoms, 294 k-points, 147-point k-mesh for the optics, 149 bands, k·p interpolation between the k-points): 98 s on 4 vCPUs (AMD EPYC)."]}}